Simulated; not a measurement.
{"formula": "GeSi2S6", "space_group": "C2/c", "property": "lattice thermal conductivity", "of": {"temperature_K": 300}, "method": {"name": "the phonons' Boltzmann equation with three-phonon, four-phonon and isotope scattering, and wave-like tunnelling between branches, on forces from r²SCAN", "program": "The DFT code, phono3py 4.13 and FourPhonon 1.3, with our own scripts for the force constants", "known_error": "In our test of r²SCAN near 300 K on 44 crystals that are bonded in three dimensions, it lay typically 13% above single crystals' measured values and 50% above polycrystals', and one in ten was off by a factor of 2."}, "notes": ["Ge and Si are ordered here on sites with like surroundings, over which a real sample may mix them at random. The conductivity is the ordered model's. Scattering by disorder is left out, so the disordered alloy's may be several times lower, above all where it mixes unlike masses.", "The conductivity is a mean over directions, for the perfect lattice as it is at 0 K, whether or not that survives to this temperature.", "The force constants were fitted to the forces in 78 randomly displaced supercells, with Born charges found by perturbation theory with r²SCAN.", "The strongest bonds set the cubic forces' share, which says little of a loosely held atom.", "The carriers' medians are weighted by the heat that each mode carries, and that of the free path needn't be the product of the other two. These medians follow whichever modes still carry the heat, so more scattering can raise them.", "Branches are counted from the lowest at each wavevector.", "The phonons' mesh has 450 wavevectors, and a listed mode's share of the heat is that of all its equivalent wavevectors together. The modes nearest Γ also stand for the longer waves that the mesh misses, so their shares, and those of the lowest frequencies, depend on the mesh. The four-phonon rates are sampled at random, so the lifetime and share of a mode that is scattered mostly that way can be far off.", "Tunnelling between branches is in the conductivity, and is left out of the shares of the heat and of the medians.", "An element's sites are numbered in the order in which the structure lists them.", "Wavevectors q are in the reciprocal axes of the conventional cell.", "The remaining notes are on the crystal's structure and ground state.", "The gap in r²SCAN is typically 20 to 30% too narrow, by our tests."], "values": {"conductivity_W_per_m_K": 3.0, "conductivity_by_axis_W_per_m_K": {"a": 3.4, "b": 2.9, "c": 2.8}, "isotopically_pure_conductivity_W_per_m_K": 3.1, "conductivity_in_100_nm_grains_W_per_m_K": 2.1, "conductivity_by_axis_within_one_100_nm_grain_W_per_m_K": {"a": 2.3, "b": 2.1, "c": 1.8}, "frequency_below_which_heat_is_carried_in_100_nm_grains_cm-1": {"50%": 56, "90%": 161}, "percent_of_heat_by_the_lowest_three_branches_in_100_nm_grains": 54, "lattice_thermal_diffusivity_mm2_per_s": 2.0, "isochoric_heat_capacity_MJ_per_m3_K": 1.52, "heat_carriers": {"median_free_path_nm": 37, "median_speed_km_per_s": 2.5, "median_lifetime_ps": 14, "percent_of_heat_capacity_that_carries_half_the_heat": 0.75}, "frequency_below_which_heat_is_carried_cm-1": {"50%": 41, "90%": 134}, "percent_of_heat_by_frequency_cm-1": {"0 to 20": 10, "20 to 40": 38, "40 to 60": 19, "60 to 80": 10, "80 to 100": 5, "100 to 120": 4, "120 to 140": 4, "140 to 160": 2, "160 to 180": 1, "180 to 200": 1, "over 200": 5}, "percent_of_heat_by_branch": {"1": 26, "2": 27, "3": 15, "4": 5, "5": 3, "6": 2, "7 to 54": 21}, "modes_that_carry_the_most_heat": [{"branch": 1, "at": "q = (1/5, 0, −1/9)", "equivalent_wavevectors": 2, "frequency_cm-1": 19, "speed_km_per_s": 3.5, "lifetime_ps": 78, "percent_of_heat": 3.0}, {"branch": 3, "at": "q = (1/5, 0, −1/9)", "equivalent_wavevectors": 2, "frequency_cm-1": 29, "speed_km_per_s": 3.9, "lifetime_ps": 46, "percent_of_heat": 2.3}, {"branch": 2, "at": "q = (0, 1/5, 0)", "equivalent_wavevectors": 2, "frequency_cm-1": 21, "speed_km_per_s": 3.9, "lifetime_ps": 60, "percent_of_heat": 2.2}, {"branch": 3, "at": "q = (0, 0, 1/9)", "equivalent_wavevectors": 2, "frequency_cm-1": 30, "speed_km_per_s": 4.0, "lifetime_ps": 42, "percent_of_heat": 2.1}, {"branch": 2, "at": "q = (0, 1/5, 1/9)", "equivalent_wavevectors": 4, "frequency_cm-1": 30, "speed_km_per_s": 3.2, "lifetime_ps": 39, "percent_of_heat": 2.0}, {"branch": 2, "at": "q = (1/5, 0, −1/9)", "equivalent_wavevectors": 2, "frequency_cm-1": 22, "speed_km_per_s": 3.3, "lifetime_ps": 57, "percent_of_heat": 2.0}, {"branch": 2, "at": "q = (1/5, 1/5, 0)", "equivalent_wavevectors": 4, "frequency_cm-1": 20, "speed_km_per_s": 2.5, "lifetime_ps": 64, "percent_of_heat": 1.9}, {"branch": 2, "at": "q = (0, 0, 1/9)", "equivalent_wavevectors": 2, "frequency_cm-1": 22, "speed_km_per_s": 3.6, "lifetime_ps": 41, "percent_of_heat": 1.7}], "heat_capacity_weighted_anharmonic_linewidth_percent_of_frequency": 1.4, "cubic_forces_at_classical_thermal_displacements_percent_of_harmonic": 16, "four_phonon_percent_of_heat_carrying_phonons_scattering": 18, "tunnelling_percent_of_conductivity": 7}, "structure": {"cell": {"a": 12.438, "b": 12.749, "c": 5.824, "beta": 116.71}, "sites": [["Ge", "4e", 0, 0.2118, 0.25], ["Si", "8f", 0.2203, 0.4191, 0.3531], ["S", "8f", 0.0993, 0.1031, 0.5835], ["S", "8f", 0.1194, 0.2913, 0.1137], ["S", "8f", 0.1698, 0.4324, 0.6561]], "relaxed_in": "r²SCAN", "starting_structure": "a calculated one from the Alexandria database"}, "ground_state": {"method": "r²SCAN", "program": "dft", "energy_above_hull_meV_per_atom": 64, "magnetic_order": "none"}, "notes_on_the_results": {"notes": ["The conductivity would be 25% higher without four-phonon scattering, and unchanged in the relaxation-time approximation.", "Our own correction for the longest sound waves, which phono3py's mesh samples poorly, gives 14% of the conductivity.", "The grains' walls are taken to scatter every phonon. The conductivity in grains includes 0.22 W/(m K) of tunnelling, which was calculated again with the walls' scattering added to the modes' widths. The values by axis within one grain include tunnelling.", "Tunnelling isn't calculated again for the mean values without four-phonon scattering and with one isotope of each element, but is held at 0.21 W/(m K).", "By the fitted force constants, the lowest optical mode at Γ is 42 cm⁻¹, with 74% of its kinetic energy on S (38% on S3 and 22% on S1) and 16% on Ge; and the lowest mode of the waves that double the cell, at q = (1/2, 1/2, 0), is 36 cm⁻¹, with 71% of its kinetic energy on S (31% on S1 and 21% on S2), 18% on Ge and 11% on Si. Under 40 cm⁻¹ the fit can be off by tens of cm⁻¹, and can hide a weak instability. A mode can be low because its atoms are heavy, so these shares needn't show which atom is held most loosely.", "A separate calculation of its harmonic spectrum, by frozen waves, found no imaginary mode at its own wavevectors."]}, "run_times": {"this_property": ["Drawing of randomly displaced supercells: 2 s on 4 vCPUs (AMD EPYC).", "r²SCAN single point, 82 runs: from 7 s (54 atoms, 4 k-points) to 32 s (90 atoms, 9 k-points) on 16 vCPUs (AMD EPYC), summing to 19 min.", "r²SCAN DFPT permittivity and Born charges with their ground state (18 atoms, 45 k-points, further k-points of its own for the field's response): 33 s on 16 vCPUs (AMD EPYC).", "phono3py and FourPhonon, phonon Boltzmann transport with three-phonon scattering and randomly sampled four-phonon processes, after a fit of force constants to given forces (18 atoms, 450 three-phonon q-points): 5.9 min on 16 vCPUs (AMD EPYC).", "Together these used 6.8 vCPU-hours."]}}